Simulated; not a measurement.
{"formula": "PbBi2F8", "space_group": "C2/m", "property": "refractive index and optical absorption", "method": {"name": "r²SCAN by independent particles, moved to HSE06's gap, without excitons, local fields, phonons or spin–orbit coupling", "program": "dft", "known_error": "In our tests on 54 crystals with direct gaps over 1.2 eV, it missed the refractive index measured below the gap by 3% on average, while Abbe numbers were about a quarter too high, and absorption near the edge was often only half the measured."}, "notes": ["If p, d or f levels of Pb and Bi form a band edge, spin–orbit coupling mixes them, which can brighten a weak or forbidden transition, though not one that parity forbids, and can shrink the spread between polarisations.", "The onsets share the error of HSE06's gap. In our tests on ten halides of Tl or Pb, HSE06 without spin–orbit coupling missed the measured gap by 0.3 eV on average, either way.", "In our tests on five halides of Tl or Pb, HSE06's gap with the coupling was 0.4 to 1.0 eV narrower than the measured one.", "Coordinates of k are in the reciprocal axes of the conventional cell.", "The remaining notes are on the crystal's structure and ground state.", "Without spin–orbit coupling, the gap in r²SCAN of a compound of Pb, Bi or Po can be far wider than the real one, as it is in PbTe and Bi₂Te₃.", "With spin–orbit coupling a gap in r²SCAN is usually too narrow, so it needn't be nearer the real one than the gap without."], "caution": "Some of these results are doubtful; see the notes after them.", "structure": {"cell": {"a": 7.137, "b": 10.592, "c": 4.339, "beta": 102.54}, "sites": [["Pb", "2a", 0, 0, 0], ["Bi", "4h", 0, 0.3208, 0.5], ["F", "4g", 0, 0.2424, 0], ["F", "4i", 0.3677, 0, 0.1921], ["F", "8j", 0.1862, 0.1357, 0.5754]], "relaxed_in": "r²SCAN", "starting_structure": "a calculated one from the Alexandria database"}, "values": {"refractive_index_at_long_wavelengths": 1.83, "electronic_permittivity": 3.35, "refractive_index_at_589_nm": 1.86, "refractive_index_at_589_nm_by_polarisation": {"at 24° from c": 1.84, "at 12° from a": 1.87, "along b": 1.87}, "birefringence_at_long_wavelengths": 0.03, "birefringence_at_589_nm": 0.029, "abbe_number": 39, "onset_of_direct_absorption_at_1_per_μm_eV": 5.93, "onset_above_band_gap_eV": 0.2, "onset_of_direct_absorption_at_10_per_μm_eV": 6.19, "direct_absorption_at_589_nm_per_μm": 0, "efficiency_of_an_ideal_solar_cell_0.5_μm_thick_by_direct_absorption_percent": 0.0}, "ground_state": {"method": "r²SCAN", "program": "dft", "energy_above_hull_meV_per_atom": 33, "magnetic_order": "none"}, "notes_on_the_results": {"notes": ["Every transition is moved up by 0.88 eV, which makes the least direct gap 5.80 eV, as in HSE06. The band gap in HSE06 is 5.74 eV, and without phonons nothing is absorbed between the two.", "The transition across r²SCAN's least direct gap, at a point near k = (0.47, 0, −0.49), is weak: its Kane energy 2|p|²/m is 0.17 eV, as a mean over polarisations. The first transition at that point whose mean Kane energy is 1 eV or more lies 0.36 eV higher.", "Some polarisation reaches 1 per μm at 5.82 eV, and at 6.01 eV all of them do, a spread of 0.19 eV. The first polarisation lies along b and the last at 35° from a, 90° apart.", "Up to 13 eV, the mean ε₂, smoothed by 0.1 eV, has peaks of 4.6 at 7.4 eV and 5.5 at 9.0 eV.", "Spin–orbit coupling, which is left out, narrows the least direct gap by 0.81 eV, and may move the onsets by as much."]}, "run_times": {"this_property": ["HSE06 single point with band energies (11 atoms, 36 k-points, bands at 6 k-points): 15 s on 16 vCPUs (Intel Xeon).", "r²SCAN single point with independent-particle optics (11 atoms, 120 k-points, 60-point k-mesh for the optics, 85 bands, k·p interpolation between the k-points): 37 s on 4 vCPUs (Intel Xeon).", "r²SCAN single point with independent-particle optics (11 atoms, 120 k-points, 1 k-point for the optics, 22 empty bands): 33 s on 4 vCPUs (Intel Xeon).", "Together these used 8.7 vCPU-minutes."]}}